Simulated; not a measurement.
{"formula": "Cu2HgSnSe3S", "space_group": "Cm", "property": "point defect", "of": {"defect": "Fe on Sn's site"}, "method": {"name": "HSE06 supercell at one k-point, with the atoms held where r²SCAN left them after a search in PBEsol, and corrected for its size", "program": "VASP 6.6.1, with our DFT code for the band gap and the permittivities, our DFT code for the step to the valence-band top, and pydefect 0.10.1 for the correction", "known_error": "Twelve levels of V to Ni in five semiconductors, none an oxide or halide, lay 0.2 eV too near the valence band on average and up to 0.75; those tests had no host whose gap r²SCAN closes. Any check of this hybrid's levels against measurement, here or in the notes, used r²SCAN's step from the supercell's highest filled level to the valence-band top. None was repeated with the hybrid's own step, which is used here. That step is calculated in our DFT code, and is taken to be the same in VASP."}, "notes": ["Charges from +2 to −4 were calculated, in a supercell of 48 atoms whose images lie 10.8 Å apart. There, at one mean-value k-point, away from Γ, VASP relaxed 34 defect structures with PBEsol, and then, with r²SCAN, the best at each charge that the defect held. A relaxation stops, often at its first step in the second functional, once it is predicted to gain under 4 meV more in the first or 8 meV in the second, and that gain is counted. One that runs out of steps may have up to 50 meV left. The size correction (after Kumagai and Oba) uses a static permittivity of 16.1 to 18.6 by axis, from our DFT code's perturbation theory with r²SCAN. That functional gives this crystal next to no gap, so the permittivity is a rough one, from a coarse k-mesh that avoids the points of high symmetry.", "Where Fe has a partly filled d or f shell, its levels are less sure, since its structures and spins come from semilocal functionals, and a hybrid too can misplace such a shell.", "Only the nearest neighbours are listed, so longer bonds may be left out.", "The remaining notes are on the crystal's structure and ground state.", "r²SCAN puts Cu's and Ag's filled d levels too high, so such a compound's gap is typically 0.6 to 1.1 eV too narrow, and can close."], "caution": "Some of these results are doubtful; see the notes after them.", "structure": {"cell": {"a": 8.185, "b": 8.199, "c": 6.979, "beta": 125.59}, "sites": [["Cu", "4b", 0, 0.2354, 0], ["Hg", "2a", 0.4898, 0, 0.4815], ["Sn", "2a", 0.9987, 0, 0.4839], ["Se", "2a", 0.611, 0, 0.1987], ["Se", "4b", 0.1371, 0.2431, 0.7715], ["S", "2a", 0.0982, 0, 0.2107]], "relaxed_in": "r²SCAN", "starting_structure": "a calculated one from the Open Quantum Materials Database"}, "values": {"host_band_gap_eV": 0.41, "stable_charges": [0, -1], "transition_levels": [{"charges": "0/-1", "above_valence_band_eV": null, "below_conduction_band_eV": null}]}, "ground_state": {"method": "r²SCAN", "program": "our DFT code", "energy_above_hull_meV_per_atom": 11, "magnetic_order": "none"}, "notes_on_the_results": {"notes": ["VASP then ran HSE06 on four of the defect's structures and on the perfect cell, with the atoms held. Those are the states that were stable in r²SCAN or might become so, with any other spin that lay lowest in PBEsol but that neither of the two could hold, and the hybrid hasn't tested any other charge. The valence-band top is the perfect cell's highest level, moved by HSE06's own step from its k-point to the true top, and the gap of 0.4 eV is HSE06's by our DFT code. Spin–orbit coupling is left out, and may narrow that gap by up to a few tenths of an eV. The step from the perfect cell's highest filled level to the valence-band top is 0.20 eV, by two HSE06 runs in our DFT code on r²SCAN's structures: the perfect supercell at its one k-point, and the crystal's own cell on a k-mesh. Having only one k-point shifts that level, usually downwards through the exact exchange, and counting the step from it cancels that error.", "A carrier is widely spread in the hybrid. In so small a cell its exchange with itself and the size correction then make its level too deep, so that isn't settled. In our tests such acceptors came out 0.15 to 0.35 eV deeper than measured.", "As the Fermi level rises through the gap, the defect's charge goes from 0 to −1. (0/−1) isn't settled, and came out 0.12 eV above the valence-band top and 0.28 eV below the conduction-band bottom. No positive state was found to be stable in the gap (though the crossing (+1/0) lies only 0.16 eV inside the valence band).", "Counting from the valence-band top, the study from r²SCAN's energies, in the same gap, has (0/−1) at 0.06 eV.", "At a charge of −1, with five unpaired electrons and 83% of the atoms' spin on one Fe, it has 1 S at 2.29 Å and 3 Se at 2.43 Å, where Sn had 1 S at 2.47 Å and 3 Se at 2.58 Å. At a charge of 0, with four unpaired electrons and 84% of the atoms' spin on one Fe, it has 1 S at 2.29 Å and 3 Se at 2.43 Å, where Sn had 1 S at 2.47 Å and 3 Se at 2.58 Å.", "In HSE06 some of the charge is in a band at a charge of +2, so that state is left out.", "At a charge of 0 a carrier has a wide orbital, which in so small a cell gains up to 0.11 eV too much by exchange with itself, so it may be bound that much less."]}, "run_times": {"this_property": ["Our DFT code, r²SCAN single point (8 atoms, 60 k-points): 9 s on 4 vCPUs (Intel Xeon 6975P-C).", "Our DFT code, HSE06 single point with band energies, 2 runs (8 atoms, 75 k-points): 86 s (bands at 5 k-points) and 2.2 min (bands at 3 k-points) on 16 vCPUs (AMD EPYC).", "Our DFT code, HSE06 single point (8 atoms, 75 k-points): 80 s on 16 vCPUs (AMD EPYC).", "Our DFT code, r²SCAN single point with band energies (8 atoms, 100 k-points, bands at 4 k-points): 17 s on 4 vCPUs (Intel Xeon 6975P-C).", "Our DFT code, r²SCAN DFPT permittivity and Born charges with their ground state (8 atoms, 45 k-points): 6.6 min on 4 vCPUs (AMD EPYC 9R45).", "Our DFT code, r²SCAN DFPT Γ-point phonons with their ground state (8 atoms, 45 k-points): 35 min on 4 vCPUs (AMD EPYC 9R45).", "pydefect, finite-size charge corrections, 38 runs: 2 to 4 s each on 4 vCPUs, summing to 93 s.", "Our DFT code, HSE06 single point of the perfect supercell for the step to the valence-band top (48 atoms, 1 k-point): 48 s on 16 vCPUs (Intel Xeon).", "Our DFT code, HSE06 single point with band edges for the step to the valence-band top (8 atoms, 125 k-points): 15 s on 16 vCPUs (Intel Xeon).", "Its runs, timed or not, include those on the perfect crystal, and the semilocal search for the defect's structures."]}}